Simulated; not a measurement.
{"title": "On Cu(111) with an adatom, one Cu atom takes 2 Cl and then 2 py", "sort": "ligands on a metal's adatom", "process": "A model of a step in thermal atomic layer etching. Materials and reagents are varied systematically, so this pair needn't be a known or workable etch.", "surface": "Cu(111) with an adatom. The reacting atom is the added Cu. It starts with 3 Cu as neighbours.", "notation": "Each energy is that of its equation's right side less the left, so it's negative where energy is released. What isn't in square brackets is a gas. py is pyridine.", "series": [{"series": "On metals with an adatom, a metal atom takes 2 Cl and then 2 py", "what_changes": "the surface", "here": "Cu(111) with an adatom"}, {"series": "On a face-centred cubic metal's (111) face with an adatom, a metal atom takes 2 Cl and then 2 py", "what_changes": "the metal", "here": "Cu"}, {"series": "On Cu(111) with an adatom, one Cu atom takes 2 Cl and then 2 of a neutral base", "what_changes": "the ligand", "here": "py"}, {"series": "On Cu(111) with an adatom, one Cu atom takes 2 Cl and then one py after another", "what_changes": "their number", "here": 2}], "method": {"slab": "The slab was cut from the crystal at r²SCAN+rVV10's lattice, with 3 atomic layers, of which the lowest is held at the bulk's places. One further atom sits where the crystal would go on. For this record DFT relaxed all but the 25 held atoms of the slab's 76 (Cu₇₆), in a periodic cell of 12.59 by 12.59 Å at 60° (1.37 nm²) that is 25 Å high.", "dft": "Plane-wave PAW DFT in our DFT code, with a cutoff of 570 eV (around which the plane waves fade out), a 3×3 mesh of k-points centred on Γ, Gaussian smearing of 0.1 eV and a dipole correction. Each gas is one molecule in a box, at the same cutoff. Structures were converged on r²SCAN+rVV10's own forces, to 0.03 eV/Å unless a doubt says otherwise, by our optimiser, in which a learned potential only chooses the next point. Each energy is then a single point with a search for lower electronic states, magnetic ones included. The values in rev-vdW-DF2 and RPBE are such single points on r²SCAN+rVV10's structures, and not those methods' own minima or saddles. RPBE has no dispersion term, so can put a state that dispersion binds, as it does a large adsorbed molecule, far too high.", "search": "Each changed surface was searched with the potential PET-MAD-S 1.6, learned from r²SCAN without spin, with D3(BJ) added, in 144 relaxations from random starts, short hot dynamics and ligands placed anew. The lowest forms were then annealed and ranked again by a second learned potential, for further starts. Only forms in which every ligand is whole and bonded to the reacting atom, and no other metal atom has moved by over 1.6 Å, were counted. Each ligand also had to be no more than 0.3 Å further from the adatom than from the terrace. Molecules' shapes and spins were searched with the learned potential OrbMol-v2. DFT relaxed the lowest one or few of each, and its own lowest is given. A lower form may exist.", "crystal": "The bulk crystal is Cu in the space group Fm-3m, relaxed in r²SCAN+rVV10, with a 22×22×22 mesh of k-points."}, "known_errors": ["This sort of step hasn't been checked against measurements on surfaces.", "A search with twice the effort and another seed led DFT to a form of one of the changed surfaces over 0.1 eV lower in 11 of 46 repeated cases (by up to 1.33 eV). Those repeats were made without any deeper search. On halides, slabs with 1.5 to 2.1 times the atoms changed 12 cases' energies by 0.076 eV on average (2.1% of their mean size), and by at most 0.22. VASP, on the same structures and where it found the same total moments, changed 26 cases' energies by 0.035 eV on average (1.3% of their mean size), and by at most 0.18. A finer k-mesh changed 24 cases' energies by 0.007 eV on average (0.2% of their mean size), and by at most 0.08.", "Molecules and crystals passed our check of the changes between like cases, against measured or tabulated enthalpies, which include the vibrations that these energies lack. r²SCAN+rVV10's mean errors, with their shares of the enthalpies' mean size, were 0.17 eV (5%) for 19 sublimations of halides, 0.10 eV (9%) for 13 gaseous dimers and adducts, 0.31 eV (33%) for 9 gas reactions that each exchange two to four F for Cl (half of it from InF₃ alone) and 0.33 eV (35%) for 4 reactions that form gaseous acetylacetonates. In the first two groups its values mostly lie above the enthalpies. On r²SCAN+rVV10's structures the four shares were 4, 8, 50 and 52% in HSE06-D3(BJ); 11, 10, 39 and 46% in rev-vdW-DF2; 43, 42, 41 and 53% in RPBE; 4, 5, 35 and 24% in ωB97M-V.", "Energies are electronic ones, extrapolated to no smearing, with no zero-point, thermal or entropy terms and no spin–orbit coupling. They hold for this slab and coverage, and the slab's size wasn't varied for this case.", "These are differences between minima. No barrier was calculated, nor any decomposition of the ligands, and each gas is the one written molecule, though some would condense or form larger ones."], "values": [{"quantity": "energy of the whole removal from this site", "definition": "[the starting surface] + 2 HCl + 2 pyridine → [the surface without its Cu atom] + CuCl₂(py)₂ + H₂", "eV": {"r²SCAN+rVV10": -1.85, "rev-vdW-DF2": -1.44, "RPBE": -0.95}, "agreement": "The 2 methods with dispersion agree on the sign, and span 0.41 eV, or 22% of r²SCAN+rVV10's value. RPBE, without dispersion, has the same sign as r²SCAN+rVV10."}, {"quantity": "energy of the whole removal from the bulk crystal", "definition": "[one Cu atom's share of the bulk crystal] + 2 HCl + 2 pyridine → CuCl₂(py)₂ + H₂", "eV": {"r²SCAN+rVV10": -0.88, "rev-vdW-DF2": -0.62, "RPBE": -0.23}, "agreement": "The 2 methods with dispersion agree on the sign, and span 0.26 eV, or 30% of r²SCAN+rVV10's value. RPBE, without dispersion, has the same sign as r²SCAN+rVV10."}], "notes": ["In 144 relaxations, from the site as it was prepared, the potential found no minimum for the Cu atom with 2 Cl and 2 py on it, or for a state on the way to it. Most often a ligand was no longer bonded to the reacting atom. So the values that need it aren't given.", "In the search for the surface with 2 Cl and 1 py on its Cu atom, the learned potential met a form 0.15 eV below its own lowest, in which a ligand was no longer bonded to the reacting atom, and which DFT didn't calculate. That form was passed over, so the state may be metastable."], "states": {"about": "All of these are r²SCAN+rVV10's, unless a key names another method. An atom's number is its place in the cell, and a bonded neighbour is any atom within about 1.3 times the sum of the covalent radii. Atoms' moments are Hirshfeld's. Where a molecule has no bound empty level, its LUMO is a state of its box. A d band's centre is taken from 10 eV below the Fermi level to 5 eV above. The dipole is the whole cell's, and is positive where its positive end is on top. Numbers differ from state to state. Positions are those of the reacting atom, its ligands and their bonded neighbours, or of the atoms around a vacancy, with the vacuum along +z.", "each": [{"state": "the starting surface", "formula": "Cu₇₆", "bonded_neighbours_Å": {"Cu76": "Cu64 2.35, Cu68 2.35, Cu63 2.36"}, "bonds_that_tie_it_to_the_surface_Å": {"Cu76": [2.35, 2.35, 2.36]}, "bader_charges_e": {"Cu76": 0.03}, "work_function_eV": 4.63, "d_band_centres_from_the_fermi_level_eV": {"Cu76": -1.97}, "dipole_e_Å": 0.21, "positions_Å": "Cu63 7.53 4.35 10.07; Cu64 10.09 4.35 10.07; Cu68 8.81 6.57 10.07; Cu76 8.82 5.09 11.90"}, {"state": "the surface with 2 Cl and 1 py on its Cu atom", "formula": "Cu₇₆C₅H₅NCl₂", "other_starts_relaxed_by_dft_lie_higher_by_eV": [0.0], "bonded_neighbours_Å": {"Cu76": "N79 1.97, Cl78 2.32, Cl77 2.37, Cu64 2.48, Cu68 2.49, Cu63 2.52"}, "bonds_that_tie_it_to_the_surface_Å": {"Cu76": [2.48, 2.49, 2.52]}, "ligands'_bonds_to_metal_atoms_Å": ["Cl: Cl77–Cu63 2.55, Cl77–Cu67 2.43, Cl77–Cu76 2.37", "Cl: Cl78–Cu68 2.57, Cl78–Cu69 2.48, Cl78–Cu76 2.32", "py: N79–Cu76 1.97"], "rise_from_its_starting_place_Å": 0.15, "bader_charges_e": {"Cu76": 0.56, "Cl77": -0.59, "Cl78": -0.58, "N79": -1.3, "sum over the ligands": -1.11}, "work_function_eV": 4.12, "d_band_centres_from_the_fermi_level_eV": {"Cu76": -2.29}, "dipole_e_Å": 0.55}, {"state": "pyridine", "formula": "C₅H₅N", "bader_charges_e": {"N1": -1.24}}, {"state": "the surface without its Cu atom", "formula": "Cu₇₅", "work_function_eV": 4.79, "dipole_e_Å": 0.0}, {"state": "CuCl₂(py)₂", "formula": "CuC₁₀H₁₀N₂Cl₂", "bonded_neighbours_Å": {"Cu1": "N15 2.01, N4 2.01, Cl3 2.21, Cl2 2.21"}, "bader_charges_e": {"Cu1": 1.02, "Cl2": -0.65, "Cl3": -0.65, "N4": -1.29, "N15": -1.29}, "moments_muB": {"molecule": 1.0, "Cu1": 0.59, "Cl2": 0.12, "Cl3": 0.12}, "homo_lumo_gap_eV": {"r²SCAN+rVV10": 1.59}, "positions_Å": "Cu1 7.68 11.55 9.70; Cl2 6.49 11.05 7.90; Cl3 7.94 12.09 11.83; N4 8.28 9.66 10.04; C5 9.40 9.47 10.75; C6 9.89 8.20 11.02; C7 9.18 7.09 10.58; C8 8.02 7.30 9.86; C9 7.60 8.59 9.60; H10 9.89 10.36 11.12; H11 10.81 8.10 11.59; H12 9.54 6.09 10.79; H13 7.42 6.47 9.50; H14 6.71 8.81 9.02; N15 8.03 13.41 9.01; C16 7.84 14.51 9.76; C17 8.07 15.78 9.26; C18 8.53 15.93 7.96; C19 8.74 14.79 7.20; C20 8.46 13.55 7.75; H21 7.51 14.33 10.77; H22 7.89 16.64 9.90; H23 8.73 16.91 7.55; H24 9.09 14.85 6.18; H25 8.56 12.64 7.18"}, {"state": "HCl", "formula": "HCl", "bonded_neighbours_Å": {"H1": "Cl2 1.28"}, "bader_charges_e": {"H1": 0.29, "Cl2": -0.29}}, {"state": "H₂", "formula": "H₂", "bonded_neighbours_Å": {"H1": "H2 0.74"}, "bader_charges_e": {"H1": 0.0, "H2": 0.0}}]}, "run_times": ["r²SCAN+rVV10 relaxation in our DFT code, with the learned potential PET-MAD choosing the steps, 5 runs (75 to 89 atoms): 190 to 656 s each on 16 vCPUs (AMD EPYC).", "r²SCAN+rVV10 single point in our DFT code, with a search for lower electronic states, 5 runs (75 to 89 atoms): 1,234 to 2,329 s each on 16 vCPUs (AMD EPYC, Intel Xeon).", "rev-vdW-DF2 single point in our DFT code, with a search for lower electronic states, 3 runs (75 to 89 atoms): 415 to 544 s each on 16 vCPUs (AMD EPYC, Intel Xeon).", "RPBE single point in our DFT code, with a search for lower electronic states, 3 runs (75 to 89 atoms): 317 to 543 s each on 16 vCPUs (AMD EPYC, Intel Xeon).", "search for low forms with the learned potential PET-MAD and D3(BJ), 5 runs (75 to 89 atoms): 956 to 1,607 s each on 16 vCPUs (AMD EPYC, Intel Xeon).", "anneals by molecular dynamics, and relaxations with a learned potential, and not DFT, 2 runs (75 to 89 atoms): 92 to 102 s each on one shared H100.", "search for a molecule's low forms with the learned potential OrbMol-v2, 4 runs (2 to 25 atoms): 9 to 136 s each on 8 vCPUs (AMD EPYC, Intel Xeon).", "r²SCAN+rVV10 relaxation of a molecule in our DFT code, with the learned potential OrbMol-v2 choosing the steps, 4 runs (2 to 25 atoms): 10 to 278 s each on 16 vCPUs (AMD EPYC).", "r²SCAN+rVV10 single point of a molecule in our DFT code, with a search for lower electronic states, 3 runs (2 to 11 atoms): 37 to 74 s each on 8 vCPUs (AMD EPYC).", "rev-vdW-DF2 single point of a molecule in our DFT code, with a search for lower electronic states, 3 runs (2 to 11 atoms): 16 to 30 s each on 8 vCPUs (AMD EPYC).", "RPBE single point of a molecule in our DFT code, with a search for lower electronic states, 3 runs (2 to 11 atoms): 8 to 16 s each on 8 vCPUs (AMD EPYC).", "r²SCAN+rVV10 single point of a molecule in our DFT code, with a search for lower electronic states (25 atoms): 181 s on 16 vCPUs (Intel Xeon).", "rev-vdW-DF2 single point of a molecule in our DFT code, with a search for lower electronic states (25 atoms): 53 s on 16 vCPUs (AMD EPYC).", "RPBE single point of a molecule in our DFT code, with a search for lower electronic states (25 atoms): 44 s on 16 vCPUs (AMD EPYC).", "r²SCAN+rVV10 single point of the bulk crystal in our DFT code, with a search for lower electronic states (1 atoms): 5 s on 16 vCPUs (AMD EPYC).", "rev-vdW-DF2 single point of the bulk crystal in our DFT code, with a search for lower electronic states (1 atoms): 6 s on 16 vCPUs (AMD EPYC).", "RPBE single point of the bulk crystal in our DFT code, with a search for lower electronic states (1 atoms): 5 s on 16 vCPUs (AMD EPYC)."]}